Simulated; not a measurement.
{"formula": "FeCo2CuN", "space_group": "P4/mmm", "property": "relaxed structure and formation energy", "method": {"name": "r²SCAN", "program": "dft", "known_error": "On magnetic metals in our tests, it missed measured formation enthalpies by 0.08 eV per atom and volumes by 2% on average. Its competing phases and elements may have used any of our builds. Put on one zero, their energies agreed within 0.13 meV per atom in nine of ten, but about one magnetic run in fifty ended in another state."}, "notes": ["A learned potential took the relaxation's first steps, and DFT finished it. No distortion of lower symmetry was looked for, except any that an order of spins or orbitals brings, so the crystal may be unstable against one.", "The hull is built from a list of measured and predicted phases of these elements, in the same method. Most of those were relaxed by a learned potential and then loosely by DFT, which in a few left the potential's cell as it was.", "In our tests the cohesive energies of 22 transition metals missed by 0.4 eV per atom on average, and a compound carries its elements' errors in proportion.", "The states at the Fermi level are averaged over about 0.1 eV.", "Our list of phases has no other structure of this formula, so none was compared.", "r²SCAN can give a metal moments that are too large, or that the real one lacks, and can choose the wrong order.", "r²SCAN puts the magnetic metals Cr, Fe and Co too low in energy beside many of their compounds, so this crystal's energy above the hull may be too high."], "structure": {"cell": {"a": 3.715, "c": 3.795}, "sites": [["Fe", "1a", 0, 0, 0], ["Co", "2e", 0, 0.5, 0.5], ["Cu", "1c", 0.5, 0.5, 0], ["N", "1b", 0, 0, 0.5]], "relaxed_in": "r²SCAN", "before_relaxation": {"source": "a calculated one from the Alexandria database", "space_group": "P4/mmm", "cell": {"a": 3.736, "c": 3.784}, "sites": [["Fe", "1a", 0, 0, 0], ["Co", "2e", 0, 0.5, 0.5], ["Cu", "1c", 0.5, 0.5, 0], ["N", "1b", 0, 0, 0.5]]}}, "values": {"formation_energy_eV_per_atom": 0.017, "energy_above_hull_meV_per_atom": 108, "cohesive_energy_eV_per_atom": 4.54, "band_gap_eV": 0.0, "states_at_fermi_level_per_eV_per_atom": 0.58, "unenhanced_sommerfeld_coefficient_mJ_per_K2_per_mol_of_atoms": 1.37, "density_g_per_cm3": 7.97, "volume_Å3_per_atom": 10.47, "magnetic_order": "ferromagnetic", "kind_of_order_is_decided_in_this_method": true, "net_moment_μB_per_formula_unit": 5.83, "dimensions_of_bonding": 3, "is_polar": false, "nearest_neighbours_Å": {"Co–N": 1.86, "Fe–N": 1.9, "Fe–Cu": 2.63}, "neighbours": {"Fe": "2 N at 1.90 Å (180° apart), 4 Cu at 2.63 Å and 8 Co at 2.66 Å", "Co": "2 N at 1.86 Å (180° apart), 4 Co at 2.63 Å, 4 Fe at 2.66 Å and 4 Cu at 2.66 Å", "Cu": "4 Fe at 2.63 Å and 8 Co at 2.66 Å [cuboctahedron]", "N": "4 Co at 1.86 Å and 2 Fe at 1.90 Å [NCo₄Fe₂ octahedron]"}, "shortest_distances_of_other_pairs_Å": {"Fe–Fe": 3.71, "Cu–Cu": 3.71}, "lowest_mixture_of_other_formulas": [{"formula": "Fe3Co4", "space_group": "I4/mmm", "share_of_atoms": 0.467, "formation_energy_eV_per_atom": -0.189, "structure_is_from": "Alexandria"}, {"formula": "N2", "space_group": "Pa-3", "share_of_atoms": 0.2, "formation_energy_eV_per_atom": -0.016, "structure_is_from": "the Materials Project"}, {"formula": "Cu", "share_of_atoms": 0.2}, {"formula": "Co", "share_of_atoms": 0.133}], "energy_above_that_mixture_meV_per_atom": 108}, "notes_on_the_results": {"notes": ["The formation energy is relative to ferromagnetic bcc Fe, ferromagnetic fcc Co (lower in r²SCAN than its usual form), fcc Cu and N₂ molecules."]}, "run_times": {"relaxation_and_ground_state": ["The learned potential PET-OMat, first guess at the structure, which DFT may not use (5 atoms): 10 s on 4 vCPUs (AMD EPYC).", "r²SCAN single point, 15 runs: from 6 s (5 atoms, 588 k-points, light settings) to 49 s (10 atoms, 800 k-points, spin-polarised) on 4 vCPUs (AMD EPYC), summing to 4.5 min.", "r²SCAN single point, 3 runs (spin-polarised): from 9 s (10 atoms, 300 k-points, light settings) to 32 s (20 atoms, 256 k-points, light settings) on 16 vCPUs (AMD EPYC), summing to 58 s.", "r²SCAN relaxation, 2 runs (5 atoms, 686 k-points, spin-polarised): 19 s (6 steps) and 33 s (9 steps) on 4 vCPUs (AMD EPYC).", "r²SCAN relaxation, 2 runs (10 atoms, spin-polarised): 16 s (384 k-points, 6 steps) and 17 s (392 k-points, 7 steps) on 16 vCPUs (AMD EPYC).", "r²SCAN single point with band energies (5 atoms, 1,694 k-points, bands at 356 k-points, spin-polarised): 13 s on 16 vCPUs (AMD EPYC).", "Together these used 50 vCPU-minutes."]}}